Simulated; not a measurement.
{"formula": "ZrCrFe", "space_group": "Amm2", "property": "magnetic ground state among collinear orders", "method": {"name": "r²SCAN", "program": "dft", "known_error": "On metals of V to Ni other than oxides and halides in our tests, it told rightly whether a magnet has a net moment or is an antiferromagnet in 82 of 96, made strong magnets' net moments 14% too large on average, and gave moments to 13 of 22 that have no magnetic order. Its competing phases and elements may have used any of our builds. Put on one zero, their energies agreed within 0.13 meV per atom in nine of ten, but about one magnetic run in fifty ended in another state."}, "notes": ["The moments are spins alone, and a site's is that within a sphere whose radius is about 0.4 of its atom's shortest bond.", "A label such as Zr1 counts that element's sites, in the structure's order.", "The polarisation is averaged over about 0.1 eV.", "Moments that are too large can reverse the polarisation's sign, as they do in iron.", "r²SCAN puts the magnetic metals Cr, Fe and Co too low in energy beside many of their compounds, so one that has been made can seem unstable, most of all where that element is among its competing phases.", "In our tests r²SCAN made most magnetic metals' net moments too large, a few by over half. A weak moment can be several times too large, and even a large one may not be real."], "caution": "Some of these results are doubtful; see the notes after them.", "values": {"magnetic_order": "ferrimagnetic", "kind_of_order_is_decided_in_this_method": false, "net_moment_μB_per_formula_unit": 0.83, "magnetisation_T": 0.21, "site_moments_μB": {"Zr1": [0.12, -0.19], "Zr2": [-0.18, -0.46], "Cr1": [2.19, -2.42], "Cr2": [2.33, -2.16], "Fe1": -2.33, "Fe2": 2.42, "Fe3": 2.42}, "spin_polarisation_at_fermi_level_percent": 5, "list_of_orders": [{"order": "the ground state's order (spins opposed in all of the Cr2–Cr2 pairs at 2.47 Å, half of the Cr2–Fe1 pairs at 2.50 Å, half of the Cr1–Fe1 pairs at 2.56 Å, half of the Cr1–Fe3 pairs at 2.56 Å and all of the Fe1–Fe3 pairs at 4.45 Å)", "energy_meV_per_magnetic_atom": -45}, {"order": "spins opposed in all of the Cr2–Cr2 pairs at 2.47 Å, half of the Cr2–Fe1 pairs at 2.50 Å, half of the Cr1–Fe1 pairs at 2.56 Å, half of the Cr1–Fe3 pairs at 2.56 Å and none of the Fe1–Fe3 pairs at 4.45 Å", "energy_meV_per_magnetic_atom": -42}, {"order": "spins opposed in all of the Cr2–Cr2 pairs at 2.47 Å, half of the Cr2–Fe1 pairs at 2.50 Å, none of the Cr1–Fe1 pairs at 2.56 Å, all of the Cr1–Fe3 pairs at 2.56 Å and all of the Fe1–Fe3 pairs at 4.45 Å", "energy_meV_per_magnetic_atom": -26}, {"order": "spins opposed in none of the Cr2–Cr2 pairs at 2.47 Å, all of the Cr2–Fe1 pairs at 2.50 Å, none of the Cr1–Fe1 pairs at 2.56 Å, none of the Cr1–Fe3 pairs at 2.56 Å and none of the Fe1–Fe3 pairs at 4.45 Å", "energy_meV_per_magnetic_atom": 0}]}, "structure": {"cell": {"a": 8.407, "b": 5.024, "c": 8.805}, "sites": [["Zr", "4c", 0.1907, 0, 0], ["Zr", "4c", 0.3176, 0, 0.3329], ["Cr", "4c", 0.2508, 0, 0.6637], ["Cr", "4d", 0, 0.2456, 0.2527], ["Fe", "2a", 0, 0, 0.4996], ["Fe", "2b", 0.5, 0, 0.8344], ["Fe", "4e", 0.5, 0.2466, 0.0811]], "relaxed_in": "r²SCAN", "starting_structure": "a calculated one from the Alexandria database"}, "ground_state": {"method": "r²SCAN", "program": "dft", "energy_above_hull_meV_per_atom": 119}, "notes_on_the_results": {"notes": ["By their coarse meshes of k-points, the list's energies can be several meV off.", "The magnetic order is undecided, since the lowest states are too close to rank with confidence. One of them has a net moment of 1.6 μB per formula unit, and the values are for another. Spins are opposed in all of the Cr2–Cr2 pairs at 2.47 Å and in none of the Fe3–Fe3 pairs at 2.48 Å.", "This is the lowest state found from 82 collinear starts. The list's distances and energies, per Cr or Fe atom, are from rougher runs with fewer k-points, on one structure close to the final one. With the two compared states relaxed and with the full k-points, this state lies 35 meV per Cr or Fe atom below the state that parallel spins led to. Some spins of a parallel start turned over by themselves, so there is no relaxed parallel state to compare with. The list leaves out further states, from −16.7 up.", "By our own fit to the orders' energies, the couplings compete. So a non-collinear order, which this search leaves out, may be lower.", "In its magnetic order, a distortion strains the crystal by up to 2.1% and shifts atoms by up to 0.06 Å, which is averaged out in the structure that is given."]}}